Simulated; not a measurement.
{"formula": "Cu2HgSiTe2S2", "space_group": "C2", "property": "Seebeck coefficient against doping and temperature", "of": {"carriers": "holes"}, "method": {"name": "Boltzmann equation at a constant relaxation time, on HSE06's bands with spin–orbit coupling, as our own script fitted them to its levels and r²SCAN's", "program": "The DFT code and BoltzTraP2 26.3.1", "known_error": "In our tests on 16 doped crystals with gaps under 1 eV in r²SCAN, it missed 66 measured coefficients by 20 μV/K in the median, and nine in ten by under 70."}, "notes": ["BoltzTraP2 interpolated the bands from 387 k-points that symmetry leaves distinct, and misses further points near the edges by about 2 meV.", "Each mass is that of one parabolic band with as many holes and the same conductivity or Seebeck coefficient.", "The values without an axis are for grains of all orientations side by side. In so low a symmetry the axes are the conductivity's principal ones, which are found anew at each doping and temperature.", "While one sign of carrier conducts, the coefficient depends on how the relaxation time changes with energy, and not on its length. The second set of values has scattering in proportion to the density of states, which in doped crystals missed measurements by more, nearly always falling short, and sometimes had the wrong sign.", "Doping only moves the Fermi level in the static crystal's bands, which is crude at 10²¹ per cm³. Phonon drag and polarons are left out, and whether the crystal can be so doped or so heated isn't calculated.", "The remaining notes are on the crystal's structure and ground state.", "r²SCAN puts Cu's and Ag's filled d levels too high, so such a compound's gap is typically 0.6 to 1.1 eV too narrow, and can close."], "caution": "Some of these results are doubtful; see the notes after them.", "values": {"net_doping_per_cm3": [1e+18, 1e+19, 1e+20, 1e+21], "seebeck_coefficient_microvolt_per_K": {"300 K": [383, 200, 81, 68], "600 K": [522, 330, 180, 108], "900 K": [613, 438, 263, 137]}, "seebeck_coefficient_with_scattering_by_density_of_states_microvolt_per_K": {"300 K": [307, 128, 15, 9], "600 K": [415, 222, 62, 10], "900 K": [407, 298, 120, 22]}, "seebeck_coefficient_by_axis_microvolt_per_K": {"best conducting": {"300 K": [379, 194, 66, 73], "600 K": [498, 305, 149, 114], "900 K": [584, 401, 226, 141]}, "second": {"300 K": [390, 210, 101, 55], "600 K": [552, 361, 209, 89], "900 K": [639, 467, 287, 116]}, "third": {"300 K": [397, 218, 111, 86], "600 K": [582, 391, 241, 134], "900 K": [657, 508, 326, 167]}}, "conductivity_over_relaxation_time_1e18_per_ohm_m_s": {"300 K": [0.083, 0.78, 5.6, 36], "600 K": [0.06, 0.59, 4.9, 34], "900 K": [0.046, 0.45, 4.1, 31]}, "conductivity_over_relaxation_time_by_axis_1e18_per_ohm_m_s": {"best conducting": {"300 K": [0.17, 1.6, 9.9, 46], "600 K": [0.11, 1.1, 7.9, 43], "900 K": [0.072, 0.7, 6.0, 39]}, "second": {"300 K": [0.065, 0.61, 5.2, 41], "600 K": [0.055, 0.54, 5.0, 39], "900 K": [0.048, 0.47, 4.6, 35]}, "third": {"300 K": [0.018, 0.17, 1.6, 20], "600 K": [0.017, 0.17, 1.7, 19], "900 K": [0.018, 0.17, 1.7, 18]}}, "undoped_seebeck_coefficient_microvolt_per_K": {"600 K": -362, "900 K": -287}, "undoped_seebeck_coefficient_with_scattering_by_density_of_states_microvolt_per_K": {"600 K": -728, "900 K": -500}, "undoped_seebeck_coefficient_by_axis_microvolt_per_K": {"best conducting": {"600 K": -117, "900 K": -205}, "second": {"600 K": -460, "900 K": -326}, "third": {"600 K": -658, "900 K": -362}}, "undoped_conductivity_over_relaxation_time_1e18_per_ohm_m_s": {"600 K": 0.00025, "900 K": 0.012}, "undoped_conductivity_over_relaxation_time_by_axis_1e18_per_ohm_m_s": {"best conducting": {"600 K": 0.00031, "900 K": 0.014}, "second": {"600 K": 0.00027, "900 K": 0.013}, "third": {"600 K": 0.00017, "900 K": 0.0079}}, "undoped_carriers_of_each_sign_per_cm3": {"600 K": 1200000000000000.0, "900 K": 6.9e+16}, "fermi_level_below_the_valence_band_top_eV": {"300 K": [-0.05, 0.02, 0.14, 0.33], "600 K": [-0.17, -0.05, 0.1, 0.31], "900 K": [-0.34, -0.16, 0.03, 0.28]}, "conductivity_mass_in_electron_masses": {"300 K": [0.34, 0.36, 0.51, 0.79], "600 K": [0.47, 0.48, 0.58, 0.84], "900 K": [0.62, 0.63, 0.69, 0.92]}, "seebeck_mass_in_electron_masses": {"300 K": [0.42, 0.45, 0.61, 2.3], "600 K": [0.63, 0.65, 0.87, 2.0], "900 K": [0.99, 1.0, 1.2, 1.8]}, "highest_power_factor_over_relaxation_time_1e10_W_per_m_K2_s": {"300 K": 17, "600 K": 39, "900 K": 58}, "doping_at_that_power_factor_per_cm3": {"300 K": 1e+21, "600 K": 1e+21, "900 K": 1e+21}, "seebeck_coefficient_at_that_power_factor_microvolt_per_K": {"300 K": 68, "600 K": 108, "900 K": 137}, "with_a_coefficient_of_at_least_100_microvolt_per_K": {"highest_power_factor_over_relaxation_time_1e10_W_per_m_K2_s": {"300 K": 3.6}, "doping_at_that_power_factor_per_cm3": {"300 K": 4e+19}, "seebeck_coefficient_at_that_power_factor_microvolt_per_K": {"300 K": 118}}, "gap_of_these_bands_eV": 0.96}, "structure": {"cell": {"a": 12.314, "b": 5.816, "c": 5.8, "beta": 116.01}, "sites": [["Cu", "4c", 0.2499, 0, 0.3033], ["Hg", "2a", 0, 0.5007, 0], ["Si", "2b", 0, 0.0482, 0.5], ["Te", "4c", 0.1412, 0.7927, 0.861], ["S", "4c", 0.1261, 0.2376, 0.4032]], "relaxed_in": "r²SCAN", "starting_structure": "a calculated one from the Open Quantum Materials Database"}, "ground_state": {"method": "r²SCAN", "program": "dft", "energy_above_hull_meV_per_atom": 76, "magnetic_order": "none"}, "notes_on_the_results": {"notes": ["The bands are r²SCAN's, corrected by a fit to HSE06's own levels at 40 k-points. Near the edges the fit misses a point that is left out of it by about 6 meV, on average.", "The bands have a gap of 0.96 eV, against a gap of 0.35 eV in r²SCAN with spin–orbit coupling. HSE06 was made self-consistent on a thin k-mesh, which can widen a narrow gap by about 0.05 eV.", "Within 0.3 eV of their top, the valence bands have maxima at Γ (one valley), at Γ (one valley, 0.24 eV lower) and at the zone-boundary point k = (0.5, 0.5, −0.5) (2 valleys, 0.29 eV lower). Here k is in the reciprocal axes of the conventional cell. Valleys with a barrier of under 15 meV between them count as one.", "The undoped crystal's own electrons and holes change the coefficient by 10 μV/K or more up to 10¹⁸ per cm³ at 900 K, and the second set's often at heavier doping and lower temperature too. Those values hang on the gap, and on giving electrons and holes the same relaxation time.", "The undoped values hang on the gap, and the coefficient above all on the assumption that electrons and holes have the same relaxation time. At 600 and 900 K they hold only for a perfect crystal, since a real one's defects can outnumber so few carriers. At 300 K the gap is too wide for the sums to give them.", "The highest power factor is sought among the dopings of 10¹⁷ to 10²¹ per cm³ that give the coefficient the carriers' own sign, and leave the Fermi level within 0.5 eV of the gap. At 300, 600 and 900 K it is still rising at one of those limits. At 300 K its coefficient is under 100 μV/K in size, so the carriers' own conduction of heat would leave a poor thermoelectric."]}, "run_times": {"this_property": ["r²SCAN+SOC single point with band energies, 8 runs (8 atoms, 120 k-points): from 18 s (bands at 11 k-points) to 40 s (bands at 80 k-points) on 16 vCPUs (AMD EPYC), summing to 3.5 min.", "Gaussian-process model of a hybrid's correction to the bands, 3 runs: 2 to 3 s each on 4 vCPUs (AMD EPYC), summing to 7 s.", "HSE06+SOC single point with band energies, 2 runs (8 atoms, 24 k-points, light settings): 88 s (bands at 13 k-points) and 2.7 min (bands at 18 k-points) on 16 vCPUs (AMD EPYC).", "BoltzTraP2, band interpolation and Boltzmann transport (8 atoms, 8 bands, 387 irreducible k-points): 31 s on 4 vCPUs (AMD EPYC).", "BoltzTraP2, band interpolation and search for valleys (8 atoms, 8 bands, 387 irreducible k-points): 27 s on 4 vCPUs (AMD EPYC).", "Together these used 2.1 vCPU-hours."]}}